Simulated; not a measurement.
{"material": "amorphous SiO₂/largely crystalline HfO₂ with an oxide layer of 50% Ge and 50% In", "family": "dipole layers between amorphous silica and largely crystalline hafnia", "design": {"dopant": "In", "codopant": "Ge", "share": 50}, "added_cations_1e14_per_cm2": {"Ge": 3.63, "In": 3.63}, "method": "Learned potentials made this structure. NEP89 quenched the two films, and PET-MAD relaxed them, and then, with every mass set to 25 u, melted the middle of the stack at 5000 K, held it at 3200 K for 4.5 ps, cooled it to 1400 K in 9 ps and then to 100 K, and relaxed it. r²SCAN at 500 eV (PAW, Γ point, dipole correction) then relaxed it for up to 12 steps, towards 0.12 eV/Å. Atoms tagged 0 stayed where the potentials put them, and those tagged 2 moved as one body. The undoped stacks' and crystalline oxides' values were calculated beforehand in the DFT code, with the same PAW files. A threshold shift is the vacuum step of a blank, which is the same stack with a layer of HfO₂, less this stack's.", "check_against_measurements": "This method missed its check: for six elements, differences between mean shifts were 0.32 V off, where 0.25 was allowed and predicting no change gives 0.44. That supports a large change's direction, and not its size. The other quantities are unchecked. No measured shift was compared for Ge. No measured shift was compared for In.", "limits": "There is no silicon channel, gate metal or fixed charge, and the layer was put at the interface by hand. The potentials have no explicit long-range electrostatics. PET-MAD's energies favour large dipoles more than r²SCAN's do, so it probably exaggerates differences between layers. The slab's free faces can set its gap. The melt's height is fixed by an assumed volume for each oxide, which the added thickness mostly repeats.", "note": "This is one small glass. Its step scatters from glass to glass by 0.6 to 1.2 V, depending on the layer, so only the mean of many is a prediction. A state's shares are as the DFT code divides it among the atoms, and another division would give other shares.", "zero_of_the_shifts": "The blank only adds HfO₂ to HfO₂, which should shift nothing, yet its vacuum step lies 0.26 ± 0.05 V from that of the stack with no layer, for an unknown cause. So the zero of these shifts is unsure by about that much, and those from the blank were mostly more negative than the measured ones. This layer's mean shift is negative from the blank and positive from the stack with no layer, so the calculation doesn't show which way it moves a threshold.", "threshold_shift_of_all_cells_V": {"mean": -0.031, "standard_error": 0.067, "cells": 126, "mean_from_the_stack_with_no_layer": 0.234}, "r2SCAN": {"vacuum_step_hafnia_less_silica_eV": -0.261, "slab_gap_eV": 3.517, "highest_filled_state_shares": {"Si": 0.0, "O": 0.95, "Hf": 0.04, "Ge": 0.0, "In": 0.0}, "lowest_empty_state_shares": {"Si": 0.03, "O": 0.54, "Hf": 0.12, "Ge": 0.06, "In": 0.26}, "threshold_shift_V": -0.135, "largest_force_left_eV_per_angstrom": 0.092, "dopants": {"Ge": {"effective_coordination_number": 3.94, "oxygen_bond_angstrom": 1.756, "share_of_its_oxygens_on_Si": 0.4, "share_of_its_oxygens_on_Hf": 0.53}, "In": {"effective_coordination_number": 5.07, "oxygen_bond_angstrom": 2.138, "share_of_its_oxygens_on_Si": 0.29, "share_of_its_oxygens_on_Hf": 0.81}}, "Si_O_Si_bridges": 41, "oxygens_on_one_Si": 14, "O_O_bonds": 0}, "structure_from_the_learned_potentials": {"cell_angstrom": [10.5, 10.5, 30.0], "elements": "Si O O Si Si Si Si O O Si Si O Si O O O O O O Si O O Si O O O O Si O Si O Si O O O O O O Si O O O Si O Si O Si Si O Si O Si Si O O Si O O O O O O O Si O Si O O O O O O O O O O Hf O O O O O O Hf Hf O Hf Hf Hf Hf O Hf O O Hf Hf Hf O O O O O O Hf Hf O O O O O O O Hf O O Hf O O O O O Hf O Hf O O O O O O O Hf O Hf O Hf Hf O O O Hf O Hf Hf O O O O O Ge O O O O Ge In O O Ge In In O In O Ge O", "tags": "1110011111001010100011011001101010001010101110000111001010011011011101011112112112111111121112112111212211211121221112212111221212211211211122111111111111111111111111", "positions_angstrom": [[9.437, 0.61, 11.119], [2.108, 5.774, 10.859], [4.039, 7.476, 11.061], [3.596, 3.694, 6.668], [5.059, 10.08, 8.488], [3.66, 5.928, 11.244], [0.632, 6.099, 14.658], [7.895, 0.819, 11.546], [10.172, 2.063, 11.082], [4.653, 8.556, 14.428], [6.963, 6.134, 8.255], [6.933, 4.547, 8.546], [9.011, 7.36, 13.187], [4.485, 0.013, 5.277], [4.941, 1.798, 12.447], [4.47, 0.942, 7.791], [10.18, 10.265, 12.302], [0.477, 1.61, 7.934], [4.698, 9.013, 7.34], [1.615, 8.083, 7.126], [2.018, 5.399, 14.34], [10.365, 5.897, 9.367], [4.222, 6.594, 6.62], [8.103, 3.691, 10.8], [8.896, 3.078, 13.219], [10.227, 4.294, 7.277], [6.672, 10.283, 8.654], [4.764, 8.896, 11.369], [2.471, 0.78, 12.395], [5.058, 1.201, 6.274], [3.988, 3.874, 15.049], [3.952, 9.093, 5.876], [9.851, 10.409, 9.723], [4.401, 7.62, 5.34], [2.312, 8.982, 5.917], [0.42, 6.954, 7.054], [8.748, 8.697, 14.071], [8.428, 6.353, 7.552], [4.396, 3.407, 9.714], [5.656, 6.439, 7.363], [0.918, 9.814, 14.511], [4.059, 3.789, 8.215], [3.451, 2.052, 12.01], [3.344, 2.414, 10.433], [7.27, 3.272, 9.469], [4.502, 2.638, 5.824], [7.608, 0.792, 7.755], [0.862, 3.185, 7.752], [8.03, 2.126, 8.626], [7.175, 7.412, 11.012], [6.53, 1.652, 19.88], [0.877, 4.955, 10.218], [9.959, 5.845, 7.793], [2.048, 3.235, 6.651], [8.668, 7.531, 11.62], [10.395, 0.1, 8.188], [7.02, 7.197, 9.45], [1.39, 3.783, 9.178], [3.802, 5.15, 6.019], [4.466, 9.79, 10.013], [4.406, 9.273, 12.951], [8.996, 0.065, 7.326], [10.111, 4.877, 15.041], [3.194, 4.47, 13.793], [0.916, 9.347, 7.927], [9.436, 3.35, 11.701], [5.836, 2.688, 9.907], [6.373, 8.731, 11.444], [6.688, 1.162, 6.439], [0.026, 4.513, 11.536], [2.917, 7.122, 7.535], [4.495, 4.884, 10.371], [3.537, 10.243, 20.612], [0.186, 2.918, 17.046], [2.612, 9.014, 18.238], [6.809, 0.197, 24.723], [6.201, 7.605, 17.211], [8.148, 0.98, 17.712], [8.739, 5.973, 23.083], [9.153, 7.512, 20.893], [7.985, 3.456, 16.367], [10.003, 3.933, 22.341], [1.003, 2.11, 14.594], [0.763, 4.472, 18.399], [1.682, 8.883, 16.33], [6.433, 5.887, 21.884], [4.294, 3.224, 18.78], [5.59, 6.206, 20.089], [0.08, 2.373, 21.243], [5.337, 5.774, 23.592], [8.868, 10.05, 20.125], [5.663, 2.23, 21.785], [3.803, 5.0, 19.862], [3.65, 9.365, 23.551], [6.898, 10.056, 19.97], [10.388, 5.903, 21.796], [7.676, 7.552, 22.376], [6.196, 5.581, 16.342], [2.723, 3.743, 17.649], [6.288, 9.539, 18.098], [6.722, 4.775, 24.566], [0.02, 6.84, 13.339], [0.442, 7.474, 22.847], [5.569, 9.816, 23.532], [2.742, 7.276, 19.473], [6.459, 8.326, 20.865], [7.483, 2.64, 22.633], [1.406, 3.463, 20.116], [4.663, 7.194, 18.519], [3.865, 7.216, 21.263], [2.061, 2.436, 22.467], [10.115, 8.765, 18.115], [2.814, 0.508, 22.295], [6.135, 7.844, 23.703], [6.347, 1.76, 14.904], [9.907, 0.194, 18.427], [1.269, 8.064, 20.514], [6.455, 0.229, 21.915], [4.695, 4.06, 22.569], [6.373, 4.187, 13.753], [3.583, 6.505, 24.094], [2.929, 4.022, 21.548], [5.683, 2.487, 17.4], [9.678, 2.806, 15.249], [8.618, 9.231, 22.994], [9.962, 0.765, 22.438], [0.703, 7.243, 15.8], [8.974, 2.36, 24.672], [7.188, 6.777, 18.929], [1.91, 5.599, 22.06], [4.53, 1.251, 23.119], [9.203, 7.042, 18.74], [4.037, 2.44, 20.598], [8.252, 0.889, 23.553], [3.346, 1.289, 18.275], [10.304, 9.189, 21.67], [8.376, 4.016, 23.768], [9.31, 2.493, 19.641], [0.96, 0.493, 19.938], [6.211, 4.225, 19.321], [2.533, 7.632, 22.85], [1.528, 9.563, 22.599], [7.605, 2.842, 18.573], [5.865, 3.631, 15.673], [9.483, 5.342, 17.672], [9.013, 0.862, 14.919], [3.256, 8.363, 15.233], [4.039, 5.49, 12.798], [7.972, 6.292, 13.896], [9.722, 10.116, 13.965], [3.112, 0.635, 15.366], [2.729, 3.296, 12.801], [5.401, 7.124, 14.19], [6.474, 6.101, 11.666], [1.984, 0.73, 14.053], [6.886, 2.014, 12.886], [10.194, 5.508, 19.875], [1.678, 6.209, 18.242], [2.574, 0.032, 19.184], [2.117, 2.017, 16.628], [6.465, 0.419, 16.454], [5.704, 9.146, 15.566], [8.331, 5.647, 15.984], [0.951, 0.222, 17.105], [6.255, 5.868, 13.357], [8.148, 7.557, 16.804]]}, "structure_after_r2SCAN": {"cell_angstrom": [10.5, 10.5, 30.0], "elements": "Si O O Si Si Si Si O O Si Si O Si O O O O O O Si O O Si O O O O Si O Si O Si O O O O O O Si O O O Si O Si O Si Si O Si O Si Si O O Si O O O O O O O Si O Si O O O O O O O O O O Hf O O O O O O Hf Hf O Hf Hf Hf Hf O Hf O O Hf Hf Hf O O O O O O Hf Hf O O O O O O O Hf O O Hf O O O O O Hf O Hf O O O O O O O Hf O Hf O Hf Hf O O O Hf O Hf Hf O O O O O Ge O O O O Ge In O O Ge In In O In O Ge O", "tags": "1110011111001010100011011001101010001010101110000111001010011011011101011112112112111111121112112111212211211121221112212111221212211211211122111111111111111111111111", "positions_angstrom": [[9.491, 0.569, 11.108], [2.116, 5.746, 10.864], [4.039, 7.451, 11.019], [3.596, 3.694, 6.668], [5.059, 10.08, 8.488], [3.673, 5.906, 11.231], [0.634, 5.992, 14.517], [7.946, 0.732, 11.512], [10.184, 2.037, 11.015], [4.611, 8.497, 14.454], [6.963, 6.134, 8.255], [6.933, 4.547, 8.546], [9.042, 7.326, 13.12], [4.485, 0.013, 5.277], [4.991, 1.636, 12.353], [4.47, 0.942, 7.791], [10.272, 10.275, 12.299], [0.477, 1.61, 7.934], [4.698, 9.013, 7.34], [1.615, 8.083, 7.126], [2.03, 5.287, 14.267], [10.365, 5.892, 9.368], [4.222, 6.594, 6.62], [8.1, 3.661, 10.801], [8.922, 2.972, 13.179], [10.227, 4.294, 7.277], [6.672, 10.283, 8.654], [4.731, 8.879, 11.369], [2.495, 0.698, 12.305], [5.058, 1.201, 6.274], [4.074, 3.874, 15.034], [3.952, 9.093, 5.876], [9.883, 10.36, 9.716], [4.401, 7.62, 5.34], [2.312, 8.982, 5.917], [0.42, 6.954, 7.054], [8.84, 8.653, 14.024], [8.428, 6.353, 7.552], [4.399, 3.388, 9.706], [5.656, 6.439, 7.363], [1.01, 9.73, 14.512], [4.059, 3.789, 8.215], [3.498, 1.955, 11.964], [3.354, 2.382, 10.405], [7.268, 3.269, 9.464], [4.502, 2.638, 5.824], [7.608, 0.792, 7.755], [0.862, 3.185, 7.752], [8.03, 2.126, 8.626], [7.147, 7.426, 11.007], [6.662, 1.497, 19.799], [0.876, 4.947, 10.219], [9.959, 5.845, 7.793], [2.048, 3.235, 6.651], [8.655, 7.545, 11.57], [10.395, 0.1, 8.188], [6.986, 7.2, 9.446], [1.39, 3.783, 9.178], [3.802, 5.15, 6.019], [4.453, 9.777, 10.004], [4.347, 9.176, 12.961], [8.996, 0.065, 7.326], [10.107, 4.767, 14.866], [3.259, 4.407, 13.765], [0.916, 9.347, 7.927], [9.449, 3.302, 11.674], [5.84, 2.672, 9.893], [6.344, 8.74, 11.453], [6.688, 1.162, 6.439], [0.029, 4.476, 11.522], [2.917, 7.122, 7.535], [4.507, 4.86, 10.364], [3.666, 10.1, 20.509], [0.336, 2.886, 16.946], [2.74, 8.927, 18.175], [6.939, 0.031, 24.629], [6.306, 7.53, 17.115], [8.277, 0.86, 17.61], [8.869, 5.807, 22.989], [9.282, 7.344, 20.814], [8.098, 3.393, 16.384], [10.133, 3.767, 22.248], [1.006, 1.985, 14.491], [0.945, 4.42, 18.289], [1.58, 8.712, 16.401], [6.549, 5.734, 21.777], [4.438, 3.09, 18.708], [5.758, 6.059, 19.971], [0.245, 2.214, 21.159], [5.467, 5.608, 23.499], [9.015, 9.811, 19.95], [5.787, 2.073, 21.703], [3.961, 4.859, 19.799], [3.779, 9.199, 23.457], [7.03, 9.899, 19.88], [10.517, 5.737, 21.7], [7.806, 7.386, 22.283], [6.326, 5.5, 16.263], [2.884, 3.662, 17.584], [6.4, 9.44, 18.018], [6.851, 4.609, 24.473], [0.038, 6.753, 13.202], [0.571, 7.308, 22.753], [5.699, 9.65, 23.439], [2.89, 7.212, 19.392], [6.599, 8.166, 20.762], [7.613, 2.474, 22.54], [1.531, 3.355, 20.022], [4.813, 7.098, 18.454], [3.972, 7.107, 21.18], [2.191, 2.27, 22.374], [10.362, 8.681, 17.905], [2.943, 0.342, 22.202], [6.265, 7.678, 23.609], [6.471, 1.73, 14.824], [10.05, 0.149, 18.35], [1.343, 7.929, 20.384], [6.584, 0.063, 21.822], [4.825, 3.894, 22.476], [6.424, 4.156, 13.696], [3.712, 6.339, 24.001], [3.062, 3.868, 21.454], [5.807, 2.355, 17.309], [9.741, 2.713, 15.191], [8.748, 9.065, 22.9], [10.092, 0.599, 22.344], [0.656, 7.105, 15.671], [9.104, 2.194, 24.578], [7.355, 6.629, 18.814], [2.04, 5.433, 21.967], [4.659, 1.085, 23.026], [9.369, 6.98, 18.651], [4.166, 2.284, 20.51], [8.381, 0.723, 23.46], [3.486, 1.195, 18.171], [10.43, 9.022, 21.604], [8.505, 3.85, 23.674], [9.46, 2.253, 19.537], [1.112, 0.41, 19.854], [6.362, 4.084, 19.225], [2.662, 7.466, 22.757], [1.658, 9.397, 22.505], [7.74, 2.69, 18.492], [5.959, 3.568, 15.615], [9.731, 5.366, 17.518], [9.071, 0.761, 14.937], [3.244, 8.341, 15.305], [4.065, 5.459, 12.776], [7.985, 6.296, 13.859], [9.822, 10.065, 13.954], [3.307, 0.773, 15.161], [2.838, 3.199, 12.8], [5.362, 7.047, 14.258], [6.454, 6.121, 11.673], [2.059, 0.644, 13.983], [6.92, 1.946, 12.804], [10.325, 5.383, 19.758], [1.856, 6.17, 18.11], [2.711, -0.049, 19.084], [2.26, 1.965, 16.515], [6.585, 0.342, 16.347], [5.731, 9.105, 15.516], [8.446, 5.6, 15.932], [1.107, 0.182, 17.052], [6.264, 5.853, 13.365], [8.256, 7.534, 16.742]]}, "run_times": ["melt and quench of 2 cells with the learned potential PET-MAD, 64 runs (166 atoms): 2,093 to 8,731 s each on 4 vCPUs (AMD EPYC, Intel Xeon).", "r²SCAN relaxation, 128 runs (166 atoms): 123 to 1,197 s each on 16 vCPUs (AMD EPYC, Intel Xeon).", "HSE06 single point, 4 runs (166 atoms): 577 to 977 s each on 16 vCPUs (AMD EPYC, Intel Xeon)."]}